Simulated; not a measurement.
{"formula": "BaHgF6", "space_group": "R-3m", "property": "relaxed structure and formation energy", "method": {"name": "r²SCAN", "program": "our DFT code", "known_error": "On oxides and halides in our tests, it missed measured formation enthalpies by 0.07 eV per atom and volumes by 1% on average. Its competing phases and elements may have used any of our builds. Put on one zero, their energies agreed within 0.13 meV per atom in nine of ten, but about one magnetic run in fifty ended in another state."}, "notes": ["A learned potential took the relaxation's first steps, and DFT finished it. No distortion of lower symmetry was looked for, except any that an order of spins or orbitals brings, so the crystal may be unstable against one.", "The values with spin–orbit coupling rest on a further run, with no atom moved and the spins started along c. All the others leave it out. In our tests on six compounds, our DFT code and VASP differed by 0.01 eV per atom on average in the coupling's effect on the formation energy.", "The hull is built from a list of measured and predicted phases of these elements, in the same method. Most of those were relaxed by a learned potential and then loosely by DFT, which in a few left the potential's cell as it was.", "The formation energy is relative to bcc Ba, solid Hg and F₂ molecules.", "Our list of phases has no other structure of this formula, so none was compared.", "Its gap is called direct or indirect in the zone of the magnetic cell, which is 4 times as large as the crystal's primitive cell and folds its bands.", "The gap of a halide in r²SCAN is typically 25 to 35% too narrow, by our tests.", "r²SCAN can choose the wrong magnetic order, or give one to a crystal that really has none."], "structure": {"cell": {"a": 7.605, "c": 7.449}, "sites": [["Ba", "3a", 0, 0, 0], ["Hg", "3b", 0, 0, 0.5], ["F", "18h", 0.1196, 0.8804, 0.6817]], "relaxed_in": "r²SCAN", "before_relaxation": {"source": "a calculated one from the Alexandria database", "space_group": "R-3m", "cell": {"a": 7.758, "c": 7.615}, "sites": [["Ba", "3a", 0, 0, 0], ["Hg", "3b", 0, 0, 0.5], ["F", "18h", 0.1199, 0.8801, 0.6821]]}}, "values": {"formation_energy_eV_per_atom": -2.246, "energy_above_hull_meV_per_atom": 0, "cohesive_energy_eV_per_atom": 3.22, "band_gap_eV": 1.16, "gap_is_direct": false, "least_direct_gap_eV": 1.18, "density_g_per_cm3": 6.03, "volume_Å3_per_atom": 15.55, "magnetic_order": "antiferromagnetic", "kind_of_order_is_decided_in_this_method": true, "net_moment_μB_per_formula_unit": 0.0, "formation_energy_with_spin_orbit_eV_per_atom": -2.26, "band_gap_with_spin_orbit_eV": 1.08, "dimensions_of_bonding": 3, "is_polar": false, "nearest_neighbours_Å": {"Hg–F": 2.08, "Ba–F": 2.82}, "neighbours": {"Ba": "12 F (6 at 2.82 and 6 at 2.85 Å)", "Hg": "6 F at 2.08 Å [HgF₆ octahedron, angles 82 to 98°]", "F": "1 Hg at 2.08 Å and 2 Ba at 2.82 and 2.85 Å"}, "shortest_distances_of_other_pairs_Å": {"Ba–Hg": 3.72}, "lowest_mixture_of_other_formulas": [{"formula": "HgF4", "space_group": "P2_1/c", "share_of_atoms": 0.625, "formation_energy_eV_per_atom": -1.067, "structure_is_from": "our own calculations"}, {"formula": "BaF2", "space_group": "Fm-3m", "share_of_atoms": 0.375, "formation_energy_eV_per_atom": -4.183, "structure_is_from": "the Materials Project"}], "energy_above_that_mixture_meV_per_atom": -10}, "notes_on_the_results": {"notes": ["Through its 12 F, Ba shares faces with 2 Hg, edges with 6 Ba, and corners with 6 Hg. Through its 6 F, Hg shares faces with 2 Ba, and corners with 6 Ba.", "The relaxed crystal is itself among the listed phases, one from Alexandria."]}, "run_times": {"relaxation_and_ground_state": ["The learned potential PET-MAD, first guess at the structure, which DFT may not use (8 atoms): 15 s on 4 vCPUs (Intel Xeon).", "Our DFT code, r²SCAN single point, 11 runs: from 6 s (8 atoms, 100 k-points, light settings) to 20 s (32 atoms, 25 k-points, spin-polarised, light settings) on 4 vCPUs (Intel Xeon), summing to 2.3 min.", "Our DFT code, r²SCAN single point, 2 runs (spin-polarised): 15 s (16 atoms, 216 k-points) and 22 s (32 atoms, 108 k-points) on 16 vCPUs (Intel Xeon).", "Our DFT code, r²SCAN relaxation (8 atoms, 160 k-points, spin-polarised, 6 steps): 17 s on 4 vCPUs (Intel Xeon).", "Our DFT code, r²SCAN relaxation, 2 runs (spin-polarised): 9 s (16 atoms, 75 k-points, 5 steps) and 14 s (32 atoms, 25 k-points, 6 steps) on 16 vCPUs (Intel Xeon).", "Our DFT code, r²SCAN single point with band energies, 2 runs (32 atoms, 108 k-points, spin-polarised): 17 s (bands at 17 k-points) and 43 s (bands at 21 k-points) on 16 vCPUs (Intel Xeon).", "Our DFT code, r²SCAN single point with band energies (32 atoms, 16 k-points, bands at 8 k-points, spin-polarised): 22 s on 16 vCPUs (Intel Xeon).", "Our DFT code, r²SCAN+SOC single point with band energies (32 atoms, 16 k-points, bands at 8 k-points): 1.7 min on 16 vCPUs (Intel Xeon).", "Together these used 76 vCPU-minutes."]}}